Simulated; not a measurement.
{"formula": "CoTi(PO4)2", "space_group": "P-1", "property": "electric field gradients and quadrupole couplings", "method": {"name": "r²SCAN+U (U = 2.3 eV on Co and 1.4 eV on Ti)", "program": "dft", "known_error": "In our tests on 74 crystals, none a known magnet or with a U, 83 quadrupole couplings lay typically 10% from the measured ones, but small ones can be far off, and in four salts with nearly degenerate d orbitals Fe's Mössbauer splittings were mostly 1.6 to 3 times too large."}, "notes": ["The gradients are for atoms at rest. Vzz is the tensor's principal value of largest size. A coupling is the size of eQVzz/h, for the isotope's tabulated quadrupole moment Q (Stone, IAEA, INDC(NDS)-0833, 2021). A site's number counts its element's sites in the structure's order.", "The gradients are those of the magnetic state, whose order, uneven filling of the orbitals or slight distortion can give a site a gradient or an asymmetry that the structure's symmetry forbids. Where it makes a site's atoms differ, the largest is given. An NQR line leaves out the hyperfine field of that order, which would split it.", "The remaining notes are on the crystal's structure and ground state.", "In our tests on oxides, the gap in r²SCAN with a U missed measured ones by 0.5 eV on average, and was about as often too wide as too narrow.", "r²SCAN+U can choose the wrong magnetic order, or give one to a crystal that really has none.", "With a U, an order of the d orbitals can distort a crystal far more than it really does."], "caution": "Some of these results are doubtful; see the notes after them.", "structure": {"cell": {"a": 4.857, "b": 5.846, "c": 9.832, "alpha": 90.08, "beta": 90.81, "gamma": 90.38}, "sites": [["Co", "2i", 0.0504, 0.2489, 0.2732], ["Ti", "2i", 0.4535, 0.2497, 0.7739], ["P", "2i", 0.1275, 0.7496, 0.4057], ["P", "2i", 0.4243, 0.7503, 0.9061], ["O", "2i", 0.1622, 0.7469, 0.5564], ["O", "2i", 0.1769, 0.2474, 0.6373], ["O", "2i", 0.2689, 0.2453, 0.1063], ["O", "2i", 0.2782, 0.5499, 0.3312], ["O", "2i", 0.2798, 0.9581, 0.8352], ["O", "2i", 0.2833, 0.9498, 0.3333], ["O", "2i", 0.2841, 0.5423, 0.8315], ["O", "2i", 0.3471, 0.7465, 0.0578]], "relaxed_in": "r²SCAN+U (U = 2.3 eV on Co and 1.4 eV on Ti)", "starting_structure": "a calculated one from the Materials Project"}, "values": {"sites": {"Co": {"Vzz_1e21_V_per_m2": 9.34, "asymmetry": 0.36, "Vzz_axis": "at 74° to its shortest bond (to O)", "isotope": "59Co", "quadrupole_coupling_size_MHz": 94.9, "highest_NQR_line_MHz": 20.1}, "Ti": {"Vzz_1e21_V_per_m2": 5.57, "asymmetry": 0.74, "isotope": "49Ti", "quadrupole_coupling_size_MHz": 33.3, "highest_NQR_line_MHz": 6.71}, "P1": {"Vzz_1e21_V_per_m2": -3.72, "asymmetry": 0.32}, "P2": {"Vzz_1e21_V_per_m2": -2.53, "asymmetry": 0.3}, "O1": {"Vzz_1e21_V_per_m2": 9.24, "asymmetry": 0.07, "isotope": "17O", "quadrupole_coupling_size_MHz": 5.72, "highest_NQR_line_MHz": 1.71}, "O2": {"Vzz_1e21_V_per_m2": 9.04, "asymmetry": 0.16, "isotope": "17O", "quadrupole_coupling_size_MHz": 5.59, "highest_NQR_line_MHz": 1.67}, "O3": {"Vzz_1e21_V_per_m2": 8.94, "asymmetry": 0.23, "isotope": "17O", "quadrupole_coupling_size_MHz": 5.53, "highest_NQR_line_MHz": 1.64}, "O4": {"Vzz_1e21_V_per_m2": -6.93, "asymmetry": 0.88, "isotope": "17O", "quadrupole_coupling_size_MHz": 4.29, "highest_NQR_line_MHz": 1.16}, "O5": {"Vzz_1e21_V_per_m2": 8.42, "asymmetry": 0.64, "isotope": "17O", "quadrupole_coupling_size_MHz": 5.21, "highest_NQR_line_MHz": 1.46}, "O6": {"Vzz_1e21_V_per_m2": -7.05, "asymmetry": 0.85, "isotope": "17O", "quadrupole_coupling_size_MHz": 4.36, "highest_NQR_line_MHz": 1.18}, "O7": {"Vzz_1e21_V_per_m2": 8.48, "asymmetry": 0.59, "isotope": "17O", "quadrupole_coupling_size_MHz": 5.25, "highest_NQR_line_MHz": 1.49}, "O8": {"Vzz_1e21_V_per_m2": 8.98, "asymmetry": 0.2, "isotope": "17O", "quadrupole_coupling_size_MHz": 5.56, "highest_NQR_line_MHz": 1.65}}}, "ground_state": {"method": "r²SCAN+U", "program": "dft", "energy_above_hull_meV_per_atom": 34, "magnetic_order": "antiferromagnetic"}, "notes_on_the_results": {"notes": ["By Löwdin's projections, Co's d orbitals hold 7.19 electrons, and dxy + dx²−y² − (dxz + dyz)/2 − dz² is +0.27, with z along the axis of Vzz. These counts move charge from anions to cations, so they compare only between sites with like neighbours, and to about 0.03 electron. A positive imbalance makes Vzz more positive, but uneven p orbitals, which aren't counted, often outweigh it.", "Where the asymmetry is near 1, Vzz's sign and axis say little.", "The remaining notes are on the crystal's structure and ground state.", "The crystal's structure is within 0.1 Å of space group P2_1/m.", "The crystal's relaxation began in space group P2_1/m with 24 atoms in the primitive cell, and didn't keep that symmetry.", "The electrons with a U may settle in several states, and this is the lowest that a search found in this cell."]}, "run_times": {"this_property": ["r²SCAN+U single point with electric field gradients (48 atoms, 72 k-points, spin-polarised): 83 s on 16 vCPUs (AMD EPYC).", "r²SCAN+U single point (48 atoms, 72 k-points, spin-polarised): 2.5 min on 16 vCPUs (AMD EPYC).", "Together these used 63 vCPU-minutes."]}}